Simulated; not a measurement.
{"material": "amorphous Ta₆₇Ga₁₉Ba₁₄ oxide", "nominal_atomic_percent": {"Ba": 4.52, "Ga": 6.13, "O": 67.74, "Ta": 21.61}, "how_its_cells_were_made": "The learned potential PET-MAD-S 1.6 cooled 6 melts of about 101 atoms (starting temperature 3900 to 4500 K) at 85 to 99 K/ps, with its pressure corrected to DFT's, to 45% of their starting temperature, and then to 300 K in a few ps. VASP, in r²SCAN+rVV10 without spin, then relaxed each glass's atoms and volume at 0 K. Springs kept the hot anions from pairing. So fast a quench leaves more disorder than a real glass has, and the composition may really crystallise or unmix.", "cell": "Number 3 of 6. One cell's values scatter about the glass's.", "atoms_in_the_cell": {"Ba": 5, "Ga": 6, "O": 69, "Ta": 22}, "structure": {"method": "A learned potential's quench, last relaxed in r²SCAN+rVV10 by our DFT code.", "cubic_cell_side_angstrom": 11.242, "positions_angstrom": {"Ba": [[0.76, 2.22, 2.14], [8.57, 3.87, 0.05], [4.49, 3.58, 4.7], [2.61, 7.61, 7.66], [6.23, 11.0, 6.22]], "Ga": [[9.69, 8.49, 1.3], [9.99, 7.64, 5.27], [0.63, 10.28, 0.77], [4.89, 10.11, 9.69], [10.22, 1.88, 6.28], [2.58, 3.25, 8.46]], "O": [[4.45, 8.04, 2.26], [11.2, 3.28, 10.81], [8.57, 2.28, 5.64], [10.28, 10.37, 1.82], [1.74, 0.85, 6.17], [7.15, 8.59, 6.52], [1.28, 6.79, 9.86], [7.33, 10.71, 0.21], [8.16, 11.05, 4.08], [4.11, 5.77, 3.12], [4.51, 5.97, 8.43], [4.36, 1.21, 7.65], [6.33, 5.85, 6.12], [7.29, 6.6, 8.83], [0.48, 3.35, 8.43], [3.47, 6.1, 0.49], [10.18, 11.21, 5.82], [10.52, 1.13, 7.94], [5.18, 10.86, 2.32], [11.18, 3.32, 5.77], [9.14, 10.31, 8.89], [0.26, 8.49, 0.6], [8.39, 6.89, 4.69], [9.86, 5.39, 9.71], [6.22, 1.72, 4.54], [6.54, 9.46, 9.2], [7.57, 5.97, 1.29], [1.29, 4.44, 3.79], [2.29, 4.41, 9.95], [9.72, 1.53, 3.29], [0.59, 5.68, 7.52], [6.46, 6.53, 3.31], [7.13, 1.16, 2.1], [4.56, 7.7, 5.26], [11.02, 6.18, 4.83], [1.68, 7.13, 2.62], [0.73, 0.11, 3.85], [2.92, 9.37, 3.68], [0.56, 5.63, 0.93], [10.27, 9.06, 4.18], [3.51, 10.35, 6.09], [9.93, 4.57, 2.61], [2.56, 3.69, 1.39], [3.35, 1.27, 3.89], [5.59, 3.49, 7.2], [2.8, 8.7, 0.34], [5.9, 7.54, 0.07], [1.0, 10.18, 7.97], [4.53, 10.51, 0.17], [3.47, 9.86, 8.67], [2.32, 6.37, 5.28], [2.58, 3.93, 6.71], [2.1, 10.89, 1.69], [2.0, 1.47, 8.91], [4.2, 3.04, 9.58], [10.27, 8.53, 6.84], [5.58, 0.57, 9.79], [6.96, 2.02, 10.72], [8.89, 8.14, 10.89], [8.02, 8.91, 2.09], [9.39, 1.38, 10.26], [5.43, 4.64, 0.88], [9.89, 7.01, 2.47], [4.52, 2.22, 0.75], [6.81, 4.02, 9.24], [7.34, 1.2, 8.18], [0.56, 0.41, 10.83], [7.61, 3.99, 3.43], [6.29, 9.25, 4.07]], "Ta": [[0.24, 5.71, 2.87], [10.16, 10.85, 3.73], [0.33, 5.02, 9.46], [5.46, 6.37, 1.61], [5.86, 2.39, 8.78], [6.08, 5.31, 7.92], [3.7, 4.04, 0.11], [6.51, 7.58, 5.2], [2.79, 0.16, 7.65], [8.34, 5.79, 2.98], [3.28, 7.26, 3.9], [1.76, 7.07, 0.4], [7.26, 7.94, 10.1], [7.05, 10.3, 2.72], [2.49, 11.15, 4.62], [0.02, 1.78, 9.66], [3.61, 9.74, 1.73], [10.46, 10.26, 7.5], [7.92, 0.3, 9.82], [1.05, 4.79, 5.88], [7.88, 2.15, 3.89], [5.75, 0.9, 0.64]]}}, "density": {"method": "The volume that VASP's r²SCAN+rVV10 gave after the learned potential's quench.", "known_error": "It was 4% from the measured density (root mean square) in 45 oxide glasses and dense films.", "g_per_cm3": 7.23}, "thermal_conductivity": {"method": "Calculated by the harmonic theory of Allen and Feldman, in r²SCAN+rVV10 without spin, by our plane-wave PAW DFT code. That relaxed the cell's atoms again at its volume, to 0.003 eV/Å, and found its force constants by perturbation theory, at 500 eV and Γ. They were interpolated to 4×4×4 wavevectors, with the long-ranged forces of the Born charges. A mode's diffusivity sums its couplings to the others by the heat flux, and we gave that sum's delta function a Gaussian's standard deviation of 1 meV, which is four spacings of the lower half of the modes. The modes have Bose–Einstein statistics, and the structure is frozen at every temperature. Anharmonicity, the long free paths of sound waves, any electrons' heat and a film's interfaces are left out.", "known_error": "It usually reads low, and it failed its check on films. For about 55 bulk oxide glasses at room temperature, it gave a median 0.8 of the measured value, and 0.65 to 1.1 for eight in ten. About a quarter of those were measured as diffusivities, which we multiplied by our own heat capacities. For 19 oxide and nitride films the median was 0.8 too, but that range was 0.5 to 1.6, and it predicted the changes between one laboratory's films no better than assuming none. In–Zn and In–Ga–Zn oxides read 0.45 to 0.75, and no oxide of Hf or Zr could be checked. Other temperatures are nearly unchecked, and the cold values can be much lower still, as Si₃N₄'s was at 100 K.", "at_300_k_w_per_m_k": 0.638, "along_x_y_and_z_at_300_k_w_per_m_k": [0.665, 0.626, 0.624], "by_temperature_w_per_m_k": {"100 K": 0.337, "150 K": 0.448, "200 K": 0.53, "250 K": 0.592, "300 K": 0.638, "400 K": 0.698, "500 K": 0.733, "600 K": 0.755}}, "dielectric_response": {"method": "Perturbation theory in r²SCAN+rVV10 by our DFT code, on a shifted 2×2×2 mesh, with the ions' part from the harmonic modes at Γ. One soft mode can dominate that part in a cell.", "known_error": "These weren't themselves checked against measurements. In 356 oxide cells both constants were a median 2% above those of a method in VASP, whose static constant erred by about 25% against measured oxides. That one was 1.6 to 1.8 times too high for five of nine films with much La or Zr, and only 0.4 to 0.6 of the four highest measured constants, those of Nb₂O₅, SrTa₂O₆, LaLuO₃ and a bismuth borate.", "electronic_dielectric_constant": 4.01, "static_dielectric_constant": 17.7, "mean_born_charges_e": {"Ba": 2.91, "Ga": 3.24, "O": -2.31, "Ta": 5.7}}, "run_times": ["r²SCAN+rVV10 relaxation, perturbation theory with a field and Allen–Feldman sums in our DFT code (102 atoms): 729 s on 16 vCPUs (AMD EPYC)."]}